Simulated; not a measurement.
{"formula": "AlP", "space_group": "F-43m", "property": "the elastic constants, and the bulk, shear and Young's moduli", "method": {"name": "small strains, starting from the crystal as relaxed in r²SCAN+D4", "program": "our DFT code", "run_in": "r²SCAN+D4", "as_run": ["Our DFT code strained the relaxed crystal, in r²SCAN+D4."], "in_general": "The cell is strained slightly along each independent direction, its atoms are relaxed, and the elastic constants are read from the stresses, in the ground state's own method and magnetic order. The moduli are Hill's means for a dense polycrystal at 0 K. They say how a perfect crystal gives at first, and nothing of when it yields or breaks. Our DFT code, VASP or ABINIT gives the forces and stresses, and our own scripts fit the constants to them. Outside our DFT code they also relax the atoms, and they correct VASP's stress for its cutoff."}, "notes": ["Our DFT code strained the relaxed crystal, in r²SCAN+D4."], "values": {"bulk_modulus_in_GPa": 92, "shear_modulus_in_GPa": 52, "Young's_modulus_in_GPa": 131}, "structure": {"cell": {"a": 5.463}, "sites": [["Al", "4a", 0, 0, 0], ["P", "4c", 0.25, 0.25, 0.25]], "relaxed_in": "r²SCAN+D4", "starting_structure": "a measured one from the Crystallography Open Database"}, "notes_on_the_results": {"notes": ["Elastic constants in GPa (atoms relaxed under strains of about 1%): C₁₁ = 139, C₁₂ = 68.9, C₄₄ = 67.2.", "A polycrystal, by Hill's mean: bulk modulus 92.2 GPa, shear modulus 51.7 GPa, Young's modulus 131 GPa, Poisson's ratio 0.26.", "A scan of these strained cells with the program dftd4 found no sharp step in D4."]}, "run_times": {"this_calculation": ["Our DFT code, r²SCAN+D4 relaxation in a fixed cell for the elastic constants, 3 runs (2 atoms, 432 k-points): from 2 s (1 step) to 6 s (3 steps) on 4 vCPUs (Intel Xeon), summing to 13 s.", "dftd4, D4 dispersion coefficients under strain (2 atoms): 1 s on 4 vCPUs (AMD EPYC).", "Together these used 56 vCPU-seconds."]}}